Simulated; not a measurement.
{"formula": "In3AlCl6", "space_group": "Cmc2_1", "property": "electric field gradients and quadrupole couplings", "method": {"name": "r²SCAN+rVV10", "program": "dft", "known_error": "In our tests on 74 crystals, 83 quadrupole couplings of various elements lay typically 10% from the measured ones, and within 25% four times in five, though small ones can be far off."}, "notes": ["The gradients are for atoms at rest. Vzz is the tensor's principal value of largest size. A coupling is the size of eQVzz/h, for the isotope's tabulated quadrupole moment Q (Stone, IAEA, INDC(NDS)-0833, 2021). A site's number counts its element's sites in the structure's order.", "Spin–orbit coupling is left out, which can move the gradients at and beside In. In our tests it moved some heavy elements' by next to nothing, and Bi's in Bi₂Se₃ by over half.", "The remaining notes are on the crystal's structure and ground state.", "The gap of a halide in r²SCAN+rVV10 is typically 25 to 35% too narrow, by our tests."], "caution": "Some of these results are doubtful; see the notes after them.", "values": {"sites": {"In1": {"Vzz_1e21_V_per_m2": 0.27, "asymmetry": 0.68, "isotope": "115In", "quadrupole_coupling_size_MHz": 5.02, "highest_NQR_line_MHz": 0.804}, "In2": {"Vzz_1e21_V_per_m2": -7.67, "asymmetry": 0.83, "isotope": "115In", "quadrupole_coupling_size_MHz": 143, "highest_NQR_line_MHz": 22.5}, "Al": {"Vzz_1e21_V_per_m2": 0.53, "asymmetry": 0.98, "isotope": "27Al", "quadrupole_coupling_size_MHz": 1.86, "highest_NQR_line_MHz": 0.495}, "Cl1": {"Vzz_1e21_V_per_m2": 12.0, "asymmetry": 0.16, "Vzz_axis": "towards a neighbouring Al", "isotope": "35Cl", "quadrupole_coupling_size_MHz": 23.7, "highest_NQR_line_MHz": 11.9}, "Cl2": {"Vzz_1e21_V_per_m2": 11.6, "asymmetry": 0.06, "Vzz_axis": "along b (towards a neighbouring Al)", "isotope": "35Cl", "quadrupole_coupling_size_MHz": 23.0, "highest_NQR_line_MHz": 11.5}, "Cl3": {"Vzz_1e21_V_per_m2": 10.5, "asymmetry": 0.31, "Vzz_axis": "towards a neighbouring Al", "isotope": "35Cl", "quadrupole_coupling_size_MHz": 20.8, "highest_NQR_line_MHz": 10.5}, "Cl4": {"Vzz_1e21_V_per_m2": -3.4, "asymmetry": 0.86, "Vzz_axis": "at 86° to its shortest bond (to In)", "isotope": "35Cl", "quadrupole_coupling_size_MHz": 6.71, "highest_NQR_line_MHz": 3.75}}}, "structure": {"cell": {"a": 10.649, "b": 15.989, "c": 7.307}, "sites": [["In", "4a", 0, 0.095, 0], ["In", "8b", 0.1733, 0.4075, 0.0433], ["Al", "4a", 0, 0.2868, 0.5818], ["Cl", "4a", 0, 0.2384, 0.3109], ["Cl", "4a", 0, 0.4218, 0.57], ["Cl", "8b", 0.1656, 0.2467, 0.7252], ["Cl", "8b", 0.1784, 0.0137, 0.2739]], "relaxed_in": "r²SCAN+rVV10", "starting_structure": "a calculated one from the Alexandria database"}, "ground_state": {"method": "r²SCAN+rVV10", "program": "dft", "energy_above_hull_meV_per_atom": 42, "magnetic_order": "none"}, "notes_on_the_results": {"notes": ["By Löwdin's projections, Cl1's p orbital along the axis of Vzz holds 1.67 electrons, and the two across it 1.89 each on average; Cl2's p orbital along the axis of Vzz holds 1.67 electrons, and the two across it 1.89 each on average; Cl3's p orbital along the axis of Vzz holds 1.69 electrons, and the two across it 1.87 each on average. These counts move charge from anions to cations, so they compare only between sites with like neighbours, and to about 0.03 electron. In our tests such counts followed large changes of a gradient, but not always those of about 10%.", "Where the asymmetry is near 1, Vzz's sign and axis say little.", "The remaining notes are on the crystal's structure and ground state.", "The crystal's relaxation moved far from the starting structure."]}, "run_times": {"this_property": ["r²SCAN+rVV10 single point with electric field gradients (20 atoms, 72 k-points): 42 s on 16 vCPUs (Intel Xeon).", "r²SCAN+rVV10 single point (20 atoms, 72 k-points): 30 s on 16 vCPUs (Intel Xeon).", "Together these used 19 vCPU-minutes."]}}